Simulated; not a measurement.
{"property": "capture of carriers at a defect's level", "host": "rutile SnO₂", "formula": "SnO2", "space_group": "P4_2/mnm", "defect": "S on a site of O", "symbol": "S_O", "level": "(+6/+5)", "method": "Every value is calculated by DFT, and not measured, in our plane-wave PAW DFT code. Each is under its method's name: the screened hybrid HSE06; DD-r²SCAN, which is r²SCAN with a share of 1/ε∞ = 0.243 of unscreened exact exchange; the middle-range hybrid HISS; or plain r²SCAN, whose gap is too narrow. The cell has 120 sites, on r²SCAN's lattice, with one mean-value k-point and smooth cutoffs centred on 510 eV (HSE06 and HISS) and 540 eV (DD-r²SCAN and r²SCAN). Each charge's start came from a search of many sites, shapes and spins in r²SCAN and HSE06. HSE06 relaxed those starts. To find two states that a downhill path joins, one charge's structure is then given the other charge and relaxed. Each method relaxed both states at those spins, and followed each along the line through the minima, with closed shells kept unpolarised. Lower electronic states were searched for at both minima's structures, and not at the other points. The points take a looser SCF tolerance than the default, which moved a test's energy by under 0.2 meV. Where the carrier leaves its orbital on the defect, the difference of the two curves is extended as a straight line. Levels have Kumagai and Oba's correction (Phys. Rev. B 89, 195205), and count from that method's own band edges. The ions beyond the cell are added, as a second vibration that a point charge displaces, to the relaxation energies, Huang–Rhys factors, light, barriers and cross-sections. Cross-sections follow Alkauskas, Yan and Van de Walle (Phys. Rev. B 90, 075202), on each method's anharmonic curves. All take HSE06's electron–phonon coupling with the bands within 26 meV of the edge, uncorrected for the cell's charge, and a point charge's Sommerfeld factor at HSE06's harmonic mean mass. That analysis is by our own code. There is no spin–orbit coupling, dispersion term, vibrational entropy or narrowing of the gap by vibrations.", "lab_check": {"result": "This kind missed most of the marks that were set before it was compared with measurements. Only its levels passed. The figures are HSE06's, mostly for Si, Ge and GaN, and no gate oxide or silicon nitride was checked.", "levels": "Passed in HSE06 and DD-r²SCAN, and missed in the other two. 55 of 57 were found, and missed by 0.13 eV on average (10% of the gap), and by up to 0.67. DD-r²SCAN's missed by 0.13, HISS's by 0.18 and r²SCAN's by 0.28. Differences within a host missed by 0.14 eV, which is 90% of their mean size, though those over 0.2 eV had the right sign in 93% of pairs. The only three in oxides (Ga₂O₃ and ZnO) were all about 0.4 eV too shallow (34 to 71% of their depth). HSE06's gaps of GaN and AlN are 8% too narrow, and the other hybrids' 5 to 16% too wide. Oxides' gaps may be further off.", "relaxation_energies": "Missed. 20 were too large by 0.17 eV on average (53% of the measured mean), as an offset and not a factor, and the other hybrids' were larger still. In GaN about 0.07 eV of that comes from how the measured ones are defined. Changes within a host were good to 28%, and those over 0.1 eV had the right sign in 96% of pairs. Ten phonon energies were 37% too low, largely as they leave out the ions beyond the cell.", "light": "Missed. All 16 energies were too low, by 0.45 eV on average (17%; DD-r²SCAN's missed by 12% and HISS's by 11%) and by up to 1.3 in ZnO, though changes over 0.2 eV within a host all had the right sign. Ten widths in GaN were within 11% on average, but their order was unreliable.", "cross_sections": "Missed badly. 30 of 44 got a value. The 16 that release under three times their relaxation energy were off by a median factor of 10, and by up to 10⁵. The other 14 were off by a median factor of about 6,000, and by up to 10¹⁰ or more, nearly all too low, as were all 7 at attractive centres.", "barriers": "Missed. The cross-sections' own had a value for only 11, which missed by 0.02 eV on average, or as much as their size. Of the 16 classical barriers on the curves, 8 were under 0.1 eV, and the rest were 0.12 to 2.3 eV. So a high barrier or a small cross-section here doesn't show that the real capture is slow."}, "known_error": "A random sample, of 69 levels of 25 defects, was repeated in HSE06 in a cell about twice as large, at one k-point. In gaps over 2 eV the levels moved by 0.3% of the gap on average, the relaxation energies by 1.5% of their mean and the barriers by 5% of theirs. In narrower gaps those were 1.3%, 7% and 27%, the last mostly in a few cases. Cross-sections typically moved under twofold, but at worst by over 10⁵ (in Ge). By the later, fuller set of those repeats, about one in nine distances between the minima, and one in seven Huang–Rhys factors, moved by 10% or more. Searching 26 crossings in all coordinates changed their barriers by about 20% of their mean, and lowered 5 by over 0.1 eV. In a small cell, VASP's HSE06 repeated 172 sums of the two relaxation energies to 0.3% of their mean in the wider gaps, and to 0.5% in the narrower. In one more it ended in another electronic state, and was 55% higher. A barrier that rests on an extended curve is rough. Searching 47 defects again, with three times the random moves, found a state that was over 0.1 eV lower at 5 of their 154 stable charges (3%), all in oxides.", "definitions": "Q is the mass-weighted distance along the straight line from the higher charge's minimum (x = 0) to the lower's (x = 1). A charge's relaxation energy is its energy at the other's structure above its own minimum. Its phonon energy is from the cell's curvature along Q about that minimum, and its Huang–Rhys factor counts the phonons in its relaxation. A barrier on the curves is the least classical energy at which the two states meet, with the carrier at its band's edge. Tunnelling or a crossing off the line can make a real activation energy far lower, and a repulsive centre's field adds to it. Marcus's is (released − λ)²/4λ, for the mean relaxation energy λ, where the two are within twofold. A capture is inverted if it releases more than the final charge's relaxation energy. Light's energies are vertical ones, between the level and that band's edge. They're given where they lie in the gap and both charges keep the carrier on the defect, and don't show that it glows. A width is at half height, for a Gaussian. It takes one vibration along the line for all those in the cell, and so is narrower than they would give wherever soft and stiff ones both take part. A cross-section is for direct capture by many phonons alone, into one final structure, and is the coefficient over √(3kT/m), with the density-of-states mass. It leaves out capture through excited or hydrogen-like states, other vibrations, Auger capture and light, so a real one can be far larger. The carrier is taken to be in its band, though many oxides trap holes by themselves. A host's atom between the sites, with an empty site beside it, has sometimes just swung aside by about 1 Å, with its bonds whole. A small v is a vacancy.", "notes_with_values_in_HSE06_unless_they_name_another_method": ["Some of these results are doubtful; see the notes after them."], "band_gap_eV": {"HSE06": 2.86, "DD-r²SCAN": 3.99, "HISS": 4.05, "r²SCAN": 1.78}, "level_above_valence_band_eV": {"HSE06": 1.82, "DD-r²SCAN": 2.28, "HISS": 2.48, "r²SCAN": 0.66}, "distance_between_the_minima_u½Å": {"HSE06": 6.04, "DD-r²SCAN": 6.13, "HISS": 6.37, "r²SCAN": 5.74}, "longest_move_of_an_atom_Å": {"HSE06": 0.62, "DD-r²SCAN": 0.63, "HISS": 0.64, "r²SCAN": 0.58}, "part_of_each_relaxation_energy_from_ions_beyond_the_cell_eV": 0.28, "states": [{"charge": 6, "net_spin_μB": 0, "structure_in_HSE06": "One Sn lies between the sites, with 6 O at 1.91 to 2.47 Å. One S lies between the sites, with 3 O at 1.53 to 1.60 Å. A 6-fold site of Sn is empty, 1.81 Å from the Sn and 1.73 Å from the S. A 3-fold site of O is empty, 3.54 Å from the Sn and 1.79 Å from the S. The two empty sites are 2.06 Å apart. Those two atoms are 3.53 Å apart.", "relaxation_energy_eV": {"HSE06": 2.81, "DD-r²SCAN": 2.93, "HISS": 3.19, "r²SCAN": 2.24}, "phonon_energy_meV": {"HSE06": 58, "DD-r²SCAN": 60, "HISS": 61, "r²SCAN": 54}, "Huang_Rhys_factor": {"HSE06": 47.0, "DD-r²SCAN": 48.0, "HISS": 51.0, "r²SCAN": 40.0}}, {"charge": 5, "net_spin_μB": 1, "structure_in_HSE06": "One Sn lies between the sites, with 6 O at 1.91 to 2.38 Å. One S lies between the sites, with 2 O at 1.53 Å. A 6-fold site of Sn is empty, 1.91 Å from the Sn and 1.15 Å from the S. A 3-fold site of O is empty, 3.63 Å from the Sn and 1.51 Å from the S. The two empty sites are 2.06 Å apart. Those two atoms are 3.06 Å apart.", "relaxation_is_a_rough_one_from_an_extended_curve_in": "HSE06, DD-r²SCAN, HISS and r²SCAN", "relaxation_energy_eV": {"HSE06": 2.22, "DD-r²SCAN": 2.82, "HISS": 2.93, "r²SCAN": 1.74}, "phonon_energy_meV": {"HSE06": 24, "DD-r²SCAN": 25, "HISS": 25, "r²SCAN": 23}, "Huang_Rhys_factor": {"HSE06": 86.0, "DD-r²SCAN": 110.0, "HISS": 110.0, "r²SCAN": 67.0}}], "electron_capture": {"reaction": "S_O(+6) + e⁻ → S_O(+5)", "centre": "attractive", "energy_released_eV": {"HSE06": 1.04, "DD-r²SCAN": 1.71, "HISS": 1.57, "r²SCAN": 1.12}, "barrier_rests_on_an_extended_curve_in": "HSE06, DD-r²SCAN, HISS and r²SCAN", "barrier_on_the_curves_eV": {"HSE06": "0.1 to 0.3, by where the extension begins", "DD-r²SCAN": "0.1 to 0.2, by where the extension begins", "HISS": "0.2 to 0.3, by where the extension begins"}, "Marcus's_barrier_eV": {"HSE06": 0.22, "DD-r²SCAN": 0.12, "HISS": 0.18, "r²SCAN": 0.1}, "doubts_on_the_cross_section": "An attractive centre often captures much faster through its hydrogen-like states.", "direct_multiphonon_cross_section_at_300_K_cm²": {"r²SCAN": 5.7e-15}, "in_HSE06": {"coupling_eV_per_u½Å": 0.016, "coupling_taken_at": "S_O(+5)", "Sommerfeld_factor_at_300_K": 41.0}}, "hole_capture": {"reaction": "S_O(+5) + h⁺ → S_O(+6)", "centre": "repulsive", "energy_released_eV": {"HSE06": 1.82, "DD-r²SCAN": 2.28, "HISS": 2.48, "r²SCAN": 0.66}, "barrier_rests_on_an_extended_curve_in": "r²SCAN", "barrier_on_the_curves_eV": {"r²SCAN": "0.2 to 0.5, by where the extension begins"}, "Marcus's_barrier_eV": {"HSE06": 0.05, "DD-r²SCAN": 0.03, "HISS": 0.03, "r²SCAN": 0.22}, "doubts_on_the_cross_section": "In DD-r²SCAN and HISS the curves cross close to the minimum at which the coupling was taken, where a coupling that is linear in the move vanishes, so the cross-section may be off tenfold or more, mostly by being too small. A point charge overstates the repulsion of so heavy or weakly screened a carrier.", "direct_multiphonon_cross_section_at_300_K_cm²": {"HSE06": "under 1e-24", "DD-r²SCAN": "under 1e-24", "HISS": "under 1e-24"}, "in_HSE06": {"coupling_eV_per_u½Å": 0.048, "coupling_taken_at": "S_O(+5)", "Sommerfeld_factor_at_300_K": 1.2e-12}}, "agreement_between_methods": {"the_level_lies": {"in the gap's upper half": "HSE06, DD-r²SCAN and HISS", "in the gap's lower half": "r²SCAN"}, "the_electron's_capture_is": {"not inverted": "HSE06, DD-r²SCAN, HISS and r²SCAN"}, "the_hole's_capture_is": {"not inverted": "HSE06, DD-r²SCAN, HISS and r²SCAN"}, "range_of_λ_among_the_hybrids_as_percent_of_its_mean": 19}, "atoms_in_HSE06": {"orbital_that_takes_the_carrier": "By Löwdin's projections at x = 0.5 and one k-point, which can make like atoms differ, it has 52% on S1 (mostly p), 18% on O3 (mostly p), 8% on O1 (mostly p) and 8% on O2 (mostly p), and 1% on the half of the atoms that is furthest from the defect.", "bonds_and_near_distances_that_change_most_Å_from_+6_to_+5": ["O3–S1 1.600 → 2.630", "Sn4–S1 2.979 → 3.274", "Sn5–S1 2.979 → 3.274", "Sn5–O3 2.321 → 2.072", "Sn4–O3 2.321 → 2.071", "O3–Sn6 2.318 → 2.097"], "columns": "atom | place at x = 0, in Å from the defect's middle | move to x = 1, in Å | moments at x = 0 and 1, in μB | Bader charges likewise", "nearest_atoms": ["S1 | -0.62 1.36 0.00 | 0.29 -0.55 0.00 | 0.00 0.54 | 2.61 1.88", "Sn1 | -0.21 -2.15 0.00 | 0.00 -0.10 0.00 | 0.00 0.02 | 2.53 2.52", "O1 | -1.22 0.73 1.26 | 0.06 -0.04 0.02 | 0.00 0.14 | -1.35 -1.31", "O2 | -1.22 0.73 -1.26 | 0.06 -0.04 -0.02 | 0.00 0.14 | -1.35 -1.31", "O3 | -1.51 2.70 0.00 | -0.29 0.30 0.00 | 0.00 0.03 | -1.33 -1.29", "O4 | -2.07 -1.73 0.00 | 0.01 0.00 0.00 | 0.00 0.00 | -1.24 -1.25", "O5 | 0.68 -1.32 1.57 | -0.03 -0.07 0.02 | 0.00 0.02 | -1.28 -1.28", "O6 | 0.68 -1.32 -1.57 | -0.03 -0.07 -0.02 | 0.00 0.02 | -1.27 -1.28", "O7 | 1.19 -3.57 0.00 | 0.04 -0.04 0.00 | 0.00 0.00 | -1.29 -1.29", "Sn2 | 2.26 2.22 -1.74 | -0.02 0.01 0.00 | 0.00 0.00 | 2.58 2.57", "Sn3 | 2.26 2.22 1.75 | -0.02 0.01 0.00 | 0.00 0.00 | 2.58 2.57", "O8 | -1.09 -3.94 1.45 | 0.01 0.00 -0.02 | 0.00 0.00 | -1.32 -1.32", "O9 | -1.09 -3.94 -1.45 | 0.01 0.00 0.02 | 0.00 0.00 | -1.32 -1.32", "O10 | 2.93 2.96 0.00 | -0.01 0.00 0.00 | 0.00 0.00 | -1.27 -1.27", "Sn4 | -2.98 2.07 -1.68 | 0.13 0.11 0.10 | 0.00 0.01 | 2.62 2.63", "Sn5 | -2.98 2.07 1.68 | 0.13 0.11 -0.10 | 0.00 0.01 | 2.62 2.63", "Sn6 | -0.14 4.57 0.00 | -0.14 -0.12 0.00 | 0.00 0.01 | 2.63 2.65"]}, "curves_in_HSE06": {"columns": "x | Q in u½Å | the cell's energy in eV above its own minimum, of S_O(+6) | of S_O(+5). Brackets mark a point that the curve leaves out, as one charge's electrons are changing their state there or before it, and a dash one that wasn't obtained.", "points": ["-0.32 | -1.90 | 2.677 | (2.889)", "-0.25 | -1.53 | 1.459 | (1.667)", "-0.18 | -1.10 | 0.626 | (0.830)", "-0.14 | -0.84 | 0.322 | (0.524)", "0.00 | 0.00 | 0.000 | (0.197)", "0.17 | 1.01 | 0.241 | (0.432)", "0.33 | 2.01 | 0.718 | (0.877)", "0.50 | 3.02 | 1.241 | 0.529", "0.67 | 4.03 | 1.730 | 0.235", "0.83 | 5.03 | 2.157 | 0.062", "1.00 | 6.04 | 2.532 | 0.000", "1.26 | 7.58 | 3.114 | 0.179", "1.46 | 8.81 | 3.745 | 0.626", "1.67 | 10.07 | (4.658) | 1.412", "1.89 | 11.40 | (5.930) | 2.599"]}, "host_crystal": {"primitive_cell_Å": ["0.0000 0.0000 3.2007", "4.7596 0.0000 0.0000", "0.0000 4.7596 0.0000"], "supercell_matrix": [[-2, 2, -1], [2, -1, -2], [-2, -2, 1]], "nearest_image_Å": 12.4, "means_over_directions_in_r²SCAN": {"optical_permittivity": 4.12, "static_permittivity": 11.2, "mean_longitudinal_optical_phonon_meV": 79}, "masses_of_one_band_and_valley_in_HSE06": {"electron": {"density_of_states": 0.23, "harmonic_mean": 0.23}, "hole": {"density_of_states": 1.4, "harmonic_mean": 1.4}}}, "notes_on_the_results": {"notes_with_values_in_HSE06_unless_they_name_another_method": ["In S_O(+6), S has left its site.", "This S_O(+5) lies 0.15 eV above the lowest that was found at that charge, which is no longer the defect as it's named. The level between the two charges' lowest states is at 1.67 eV from the valence band's edge.", "In S_O(+5), S has left its site.", "S_O(+5) is never the lowest charge among the forms that keep its name (a negative U), by at least 0.66 eV: +6 and +4 are equal at 1.16 eV from the valence band's edge.", "The search for starts, in HSE06 or r²SCAN, met a state a little under its own lowest S_O(+5), at this charge or another, in which the host had rearranged further or another defect had formed. That state wasn't taken as a start.", "In HSE06, DD-r²SCAN, HISS and r²SCAN the charge correction of S_O(+6) is large or fits poorly, so the level is less sure.", "In HSE06, DD-r²SCAN, HISS and r²SCAN the charge correction of S_O(+5) is large or fits poorly, so the level is less sure.", "In HSE06, DD-r²SCAN and HISS an atom moves by over 0.6 Å, so one straight vibration describes the change only roughly.", "In r²SCAN the carrier changes its orbital on the defect between the minima. The curves keep to one orbital, so barriers beyond that change are less sure."]}, "run_times": ["HSE06 relaxation and search for lower electronic states in our DFT code, 4 runs (120 atoms): 17 to 27 s each on one H100.", "HSE06 in our DFT code: both charges' relaxations, the points of both curves, and the searches for lower electronic states (120 atoms): 181 s on one H100.", "HSE06 relaxation of the perfect supercell, and band edges in the primitive cell, in our DFT code (120 atoms): 16 s on one H200.", "HSE06 electron–phonon couplings with the band edges in our DFT code (120 atoms): 88 s on one H100.", "DD-r²SCAN in our DFT code: both charges' relaxations, the points of both curves, and the searches for lower electronic states (120 atoms): 181 s on one H100.", "DD-r²SCAN relaxation of the perfect supercell, and band edges in the primitive cell, in our DFT code (120 atoms): 12 s on one H200.", "HISS in our DFT code: both charges' relaxations, the points of both curves, and the searches for lower electronic states (120 atoms): 207 s on one H100.", "HISS relaxation of the perfect supercell, and band edges in the primitive cell, in our DFT code (120 atoms): 22 s on one H200.", "r²SCAN in our DFT code: both charges' relaxations, the points of both curves, and the searches for lower electronic states (120 atoms): 659 s on 32 vCPUs (AMD EPYC 9755).", "r²SCAN relaxation of the perfect supercell, and band edges in the primitive cell, in our DFT code (120 atoms): 14 s on 32 vCPUs (Intel Xeon)."]}